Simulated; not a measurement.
{"property": "migration barrier of a dopant or an impurity", "host": "Al", "host_structure": "fcc", "guest": "W", "defect": "W on a site of Al, paired with a vacancy of Al", "definition": "The highest point of the lowest path that was found on which the guest can travel without end in at least one direction, counted from the defect's lowest form (a form is a relaxed local minimum). As for diffusion in equilibrium, the path needn't pass through that form, though a guest that starts there has to get out of it first. Only paths on which the vacancy stays within 4.0 Å of the guest's site count, so the path has any way that the vacancy needs round the guest as well as their exchange. It leaves out the energy to form the vacancy.", "method": "Plane-wave PAW DFT in our DFT code, on the host's r²SCAN lattice, with the supercell fixed and all atoms free. Forms were relaxed from many starts and joined by climbing-image elastic bands, in r²SCAN at 420 eV, in 108 sites with 3×3×3 k-points. In all it took 10 relaxations and 10 bands in r²SCAN. r²SCAN's barrier is from single points on the deciding structures, at 520 eV with 6×6×6 k-points. It has no spin polarisation. There is no zero-point, thermal, spin–orbit or added dispersion term.", "known_errors": "r²SCAN missed 10 measured activation energies of solutes in Cu and Al by 0.23 eV on average (at worst 0.56 too low). No other host was checked. The search can miss a lower form or path. A second one, with other random starts and twice the effort, moved 3 of 97 barriers by over 0.1 eV. VASP, on the same structures, came within 0.02 eV of 18 r²SCAN barriers of closed-shell defects in hosts with a gap, on average, and 0.11 at worst.", "migration_barrier_eV": {"r2SCAN": 2.75}, "r2SCAN_barrier_is_for_travel": "in all three dimensions", "highest_hop_in_which_the_guest_moves": {"top_over_the_lowest_form_eV": {"r2SCAN": 2.75}, "top_over_its_own_lower_end_in_r2SCAN_as_relaxed_eV": 2.48}, "diffusion_by_thermal_vacancies": {"about": "The activation energy is the formation energy, less the binding (positive if they attract), plus the migration barrier, all in r²SCAN.", "r2SCAN_vacancy_formation_eV": 0.79, "r2SCAN_binding_of_the_lowest_pair_eV": 0.1, "r2SCAN_activation_energy_eV": 3.43}, "directions": {"about": "These are r²SCAN's as relaxed, and those by extent count from form A. Directions and planes are in the conventional cell, and stand for their equivalents, which together may span more dimensions than one path does. All but the lowest had a lighter search, and so are upper bounds.", "r2SCAN_barriers_by_extent_of_travel_eV": {"in all three dimensions": 2.83}}, "path": {"about": "Structures and energies here are r²SCAN's as relaxed, before the final single points, and energies count from form A. A letter stands for all of a form's copies by symmetry, and a hop may be taken either way. Up to five of the lowest forms are listed, with those on the path. Other atoms than those named may lie well off their sites.", "forms": {"A": {"r2SCAN_energy_eV": 0.0, "is": "W on a site of Al, with a site of Al empty 4.0 Å from its own. Nearest to the guest are 12 Al at 2.76 to 2.78 Å."}, "B": {"r2SCAN_energy_eV": 0.35, "is": "W on a site of Al, with a site of Al empty 2.8 Å from its own. Nearest to the guest are 11 Al at 2.69 to 2.77 Å."}}, "hops": [{"hop": 1, "between": ["B", "A"], "largest_moves": "Al by 2.8 Å", "r2SCAN_energies_along_it_eV": [0.35, 0.53, 0.83, 1.04, 0.9, 0.57, 0.14, 0.0]}, {"hop": 2, "between": ["B", "B"], "largest_moves": "W by 3.0 Å", "r2SCAN_energies_along_it_eV": [0.35, 0.72, 2.12, 2.83, 2.34, 1.34, 0.57, 0.35], "is_the_highest": true}], "a_sequence_of_hops_that_repeats": [1, 2, 1], "at_the_highest_saddle": "Nearest to the guest are 4 Al at 2.58 Å and 4 Al at 2.90 to 2.91 Å."}, "r2SCAN_as_relaxed_by_sites_in_the_supercell_eV": {"108": 2.83}, "structures": {"about": "The cells are the host's r²SCAN ones. The atoms are those within 4.5 Å of the guest, in Å from it, as r²SCAN relaxed them. The saddle needn't lie beside the lowest form.", "space_group": "Fm-3m (225)", "conventional_cell_ang": [[3.992, 0.0, 0.0], [0.0, 3.992, 0.0], [0.0, 0.0, 3.992]], "supercell_ang": [[0.0, 0.0, 11.975], [11.975, 0.0, 0.0], [0.0, 11.975, 0.0]], "lowest_form": ["W 0.00 0.00 0.00", "Al -1.94 -1.95 0.00", "Al -1.94 0.00 1.95", "Al -1.94 0.00 -1.95", "Al -1.94 1.96 0.00", "Al 0.03 -1.96 -1.96", "Al 0.03 -1.96 1.96", "Al 0.03 1.96 1.96", "Al 0.03 1.96 -1.96", "Al 1.98 -1.95 0.00", "Al 1.98 0.00 -1.95", "Al 1.98 0.00 1.95", "Al 1.98 1.96 0.00", "Al 0.03 -4.01 0.00", "Al 0.03 0.00 4.01", "Al 0.03 0.00 -4.01", "Al 0.03 4.01 0.00", "Al 4.06 0.00 0.00"], "highest_saddle": ["W 0.00 0.00 0.00", "Al -0.99 0.99 2.17", "Al -0.99 0.99 -2.17", "Al 0.99 -0.99 2.17", "Al 0.99 -0.99 -2.17", "Al -0.85 2.77 0.00", "Al -2.77 0.85 0.00", "Al 2.78 -0.85 0.00", "Al 0.85 -2.78 0.00", "Al 1.03 2.94 -1.99", "Al 1.03 2.94 1.99", "Al -2.94 -1.03 -1.99", "Al -2.94 -1.03 1.99", "Al 2.95 1.02 1.99", "Al 2.95 1.02 -1.99", "Al -1.02 -2.95 1.99", "Al -1.02 -2.95 -1.99", "Al 2.99 2.98 0.00", "Al -2.98 -2.99 0.00", "Al 1.02 1.02 4.07", "Al 1.02 1.02 -4.07", "Al -1.02 -1.02 4.07", "Al -1.02 -1.02 -4.07"]}, "warnings_in_any_run_including_those_set_aside": {"cutoff_below_recommended": "The cutoff of 420 eV is below the recommended 500 eV."}, "run_times": ["a stretch of the search, which is many r²SCAN relaxations and elastic bands, in our DFT code, 2 runs (107 atoms): 593 to 6,622 s each on 16 vCPUs (AMD EPYC).", "r²SCAN single point, at the higher cutoff and on the finer mesh, in our DFT code, 2 runs (107 atoms): 381 to 412 s each on 16 vCPUs (AMD EPYC).", "r²SCAN relaxation and single point of a cell without the pair, in our DFT code, 3 runs (107 to 108 atoms): 466 to 530 s each on 16 vCPUs (AMD EPYC)."]}